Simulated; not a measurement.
{"formula": "C7H6AgF3N4O3S", "space_group": "P2_1", "property": "band gap under pressure", "method": {"name": "r²SCAN+rVV10, from cells of slightly less and more volume with the shape and atoms relaxed, at 0 K", "program": "dft", "known_error": "In our tests of r²SCAN on nine mostly stiff crystals without moments, the gap's dE/d ln V was on average 1.0 eV from the measured one and its dE/dP 7 meV per GPa, though a soft crystal's error per GPa can be many times that."}, "notes": ["The remaining notes are on the crystal's structure and ground state.", "r²SCAN+rVV10 puts Cu's and Ag's filled d levels too high, so such a compound's gap is typically 0.6 to 1.1 eV too narrow, and can close."], "caution": "Some of these results are doubtful; see the notes after them.", "structure": {"cell": {"a": 8.517, "b": 6.419, "c": 9.996, "beta": 90.56}, "sites": [["Ag", "2a", -0.0119, -0.0185, 0.2642], ["C", "2a", 0.0569, 0.4678, 0.1666], ["C", "2a", 0.0773, 0.4719, 0.4232], ["C", "2a", 0.0051, 0.9586, 0.6993], ["C", "2a", 0.0274, 0.964, 0.9549], ["C", "2a", 0.2123, 0.492, 0.1292], ["C", "2a", 0.162, -0.052, 0.6628], ["C", "2a", 0.4672, 0.3191, 0.7107], ["O", "2a", 0.2904, -0.0235, 0.1681], ["O", "2a", 0.4599, 0.669, 0.8397], ["O", "2a", 0.391, 0.1542, 0.3678], ["N", "2a", 0.0696, 0.4838, 0.9421], ["N", "2a", 0.022, 0.9731, 0.4746], ["N", "2a", 0.2151, 0.4998, -0.0046], ["N", "2a", 0.1668, -0.0436, 0.5288], ["H", "2a", 0.2023, 0.478, 0.4409], ["H", "2a", 0.1518, 0.949, 0.9735], ["H", "2a", 0.3084, 0.538, 0.9369], ["H", "2a", 0.3188, 0.5036, 0.1874], ["H", "2a", 0.268, -0.066, 0.7221], ["H", "2a", 0.2615, -0.0086, 0.4708], ["S", "2a", 0.4259, 0.0567, 0.2401], ["F", "2a", 0.3371, 0.3667, 0.641], ["F", "2a", 0.4437, 0.6954, 0.3653], ["F", "2a", 0.4249, 0.2109, 0.8194]], "relaxed_in": "r²SCAN+rVV10", "starting_structure": "a measured one from the Crystallography Open Database"}, "values": {"gap_slope_with_pressure_meV_per_GPa": null, "gap_slope_with_log_volume_eV": null, "least_direct_gap_slope_with_log_volume_eV": null, "hydrostatic_bulk_modulus_GPa": null}, "ground_state": {"method": "r²SCAN+rVV10", "program": "dft", "energy_above_hull_meV_per_atom": 297, "band_gap_eV": 3.82, "magnetic_order": "none"}, "notes_on_the_results": {"notes": ["Under pressure the cell's shape doesn't follow smoothly, so the numbers that follow may be far off, and don't count as results. With 2% less and more volume (steps of 0.02 in ln V), and the shape and atoms relaxed, the pressure changes by +0.18 and −0.25 GPa, which is a bulk modulus of 10.6 GPa. Each 1% of volume changes a by 0.70%, b by 0.29% and c by 0.00%, and the angles too. The r²SCAN+rVV10 gap changes by +8 meV when squeezed and by +22 meV when stretched. Those make no single slope. The squeezed side alone gives a dE/d ln V of −0.38 eV and the stretched side 1.12, and neither counts as a result. The least direct gap changes by −50 meV when squeezed and by −17 meV when stretched. Those make no single slope. The squeezed side alone gives a dE/d ln V of 2.52 eV and the stretched side −0.85, and neither counts as a result.", "Its elastic constants didn't settle whether the structure is mechanically stable, and these results are for it with its symmetry kept.", "The remaining notes are on the crystal's structure and ground state.", "The crystal's relaxation moved far from the starting structure.", "Its volume ends 7% smaller than in the measured structure from which it began. The calculation leaves out thermal and zero-point expansion."]}, "run_times": {"this_property": ["r²SCAN+rVV10 relaxation in a fixed cell, 9 runs (50 atoms, 72 k-points): from 16 s (1 step) to 5.8 min (14 steps) on 16 vCPUs, summing to 24 min.", "r²SCAN+rVV10 single point with band energies, 3 runs (50 atoms, 24 k-points, bands at 37 k-points): 19 to 37 s each on 16 vCPUs, summing to 76 s.", "Together these used 6.7 vCPU-hours."]}}